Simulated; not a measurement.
{"material": "amorphous Ti₀.₉Sn₀.₁O₁.₇₁N₀.₁₉ on GaN", "family": "amorphous insulators on GaN and silicon carbide", "design": {"channel": "GaN", "host": "Ti", "guest": "Sn", "share": 0.1, "nitrogen": 0.1}, "what": "band alignment of amorphous Ti₀.₉Sn₀.₁O₁.₇₁N₀.₁₉ on GaN(0001)", "method": "The line-up is the mean of 10 stacks in r²SCAN, and the insulator's edges are the median of 6 vibrating cells in dielectric-dependent PBE0. All were quenched with the learned potential PET-MAD. The channel's edges are HSE06's, with spin–orbit coupling. The code is our DFT code, but for the channel's lattice and spin–orbit shift and the permittivity, which are VASP's. The interfaces are abrupt, with no interlayer. A stack has a gap if r²SCAN gives it over 0.3 eV at its one k-point. The others are averaged in, and the barriers are unsound if they are the majority. The optical permittivity is from r²SCAN in VASP.", "check_against_measurements": {"summary": "Barriers for holes were compared with 18 photoemission values from three groups, mostly of simple oxides on GaN. A change of insulator within one group's values was 0.63 eV off, against 1.03 eV for predicting no change, but among the metal oxides alone it was hardly better than predicting no change. Barriers for electrons failed the same check (1.6 eV off, no better than no change), and oxynitrides, the interface's own dipole and the other properties are unchecked.", "properties": {"barrier for holes": {"bar": "missed, with an error in a change of 0.63 eV, where 0.5 was allowed and predicting no change gives 1.03", "least_change_taken_as_resolved": "0.65 eV"}}, "failed": {"barrier for electrons": "an error in a change of 1.63 eV, against a bar of 0.50 and 1.60 for predicting no change"}}, "known_limit": "Against 12 measured cases on GaN and SiC, ten of this method's conduction edges were within about 0.8 eV, as often high as low. MgO's was about 3 eV too low, and that of an oxide of Al and Ti 1.5 eV too high. So a change in the barrier for electrons between insulators was no better than predicting none.", "caveats": ["By our own rule, a cell is partly crystallised if its cations' strongest Bragg peak is over half a perfect crystal's. Glassy ones have 0.15 to 0.4 of it, and some lie between.", "The hybrid's gaps of these glasses can miss those of real films by about 2 eV either way. Silica's is 9.9 eV against a measured 8.9 (Afanas'ev and Stesmans, 2000), and MgO's barriers on GaN are 2.3 eV for holes and 0.1 for electrons, against a measured 1.2 and 2.8 (Supardan and colleagues, 2019)."], "against_photoemission": "This very pair wasn't compared. In the check's TiO₂ on GaN, the insulator's conduction edge over the channel's valence edge is 0.53 eV above one group's measured value, and the barrier for holes is 0.34 eV above one group's measured value. Nitrogen moves the valence edge, and this design may miss by another amount.", "percent_of_stacks_with_a_gap": 100.0, "channel_gap_ev": 3.154, "values": {"electron_barrier_ev": 0.298, "hole_barrier_ev": 0.356, "insulator_gap_ev": 3.808}, "standard_errors_of_sampling": {"electron_barrier_ev": 0.067, "hole_barrier_ev": 0.104, "insulator_gap_ev": 0.087}, "partly_crystallised_but_counted_with_the_rest": {"stacks": "0 of 10", "cells_of_the_glass": "0 of 6"}, "definitions": "The barrier for holes is the channel's valence edge less the insulator's, and that for electrons is the insulator's conduction edge less the channel's. By our own rule, the glass's valence edge passes over one filled level for every 20 anions, which in oxides usually puts it 0.2 to 0.7 eV under the highest, and with nitrogen can put it further. Its conduction edge passes over up to as many empty levels that are spread over fewer than ten atoms.", "run_times": ["r²SCAN and HSE06 on the channel's crystal in our DFT code (4 atoms): 11 s on 16 vCPUs (Intel Xeon).", "melt, quench and vibrations of the glass with PET-MAD, 6 runs (107 atoms): 1,695 to 3,002 s each on 4 vCPUs (AMD EPYC).", "r²SCAN relaxation of the glass in our DFT code, 6 runs (107 atoms): 358 to 1,811 s each on 16 vCPUs (Intel Xeon).", "levels of the glass in our DFT code, once with HSE06 and twice with dielectric-dependent PBE0, 6 runs (107 atoms): 450 to 1,489 s each on 16 vCPUs (Intel Xeon).", "melt and quench of the insulator on the channel with PET-MAD, 10 runs (290 atoms): 1,040 to 1,725 s each on 16 vCPUs (AMD EPYC).", "r²SCAN relaxation of the stack in our DFT code, 10 runs (380 atoms): 795 to 1,694 s each on 16 vCPUs (Intel Xeon)."]}